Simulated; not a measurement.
{"film": "CoAl", "face": "CoAl(110)", "precursor": "CoCp2", "co_reactants": ["AlI3", "H2"], "abbreviations": {"CpH": "cyclopentadiene, C5H6", "Cp": "cyclopentadienyl, C5H5"}, "about": "A calculated cycle of thermal atomic layer deposition (ALD), in growth on one face of the film itself, so it says nothing of nucleation on another material. Its values are calculated, and use a measurement only where they say so. The precursor and the process may never have been tried, and volatility wasn't calculated. * marks an adsorbed species, (g) a gas and (s) a solid. Formulas show which atoms are joined, and no multiple bonds.", "caveat": "In rev-vdW-DF2's tests of this slab with Cl, CO and an adatom, a finer k-mesh than the energies' moved an energy of adsorption by up to 0.02 eV (0.8%), a wider cell (where the site was the same) by 0.006 eV (0.3%), and more held layers by 0.04 eV (1.9%), where the percentages are of those energies' mean size. The clean slab has no moment in rev-vdW-DF2, but r²SCAN+rVV10 has a magnetic state that is 41 meV an atom lower, which isn't used.", "series": ["Thermal ALD on CoAl(110) with AlI3 and then H2, in which the metal's precursor changes", "Thermal ALD on CoAl(110) from CoCp2, in which the co-reactant changes", "Thermal ALD from CoCp2 and AlI3 and then H2, in which the film or its face changes"], "conditions": "CoCp2 at 10 Pa for 2 s, then AlI3 at 100 Pa for 10 s, then H2 at 100 Pa for 10 s, each followed by 5 s in vacuum. Single AlI3 units are in equilibrium with larger molecules, which are taken to land as such units with no barrier.", "method": {"slab": "The slab was cut from the crystal at rev-vdW-DF2's lattice (a = 2.839 Å), and is 6.2 Å thick, with its lowest 50% of atoms held and Al and Co outermost. It's the face that NiAl and RhAl have lowest in rev-vdW-DF2, and its surface energy is 5% above that of CoAl's own lowest, (210), at the middle of the film's range of chemical potentials.", "dft": "Plane-wave PAW DFT in our DFT code. Each adsorbed fragment and each step was calculated alone on a slab about 11 to 14 Å wide. Learned potentials proposed poses and paths, and rev-vdW-DF2 gave the structures and the adsorbates' harmonic vibrations. r²SCAN+rVV10, optB88-vdW and RPBE are single points on those. optB88-vdW is close kin to rev-vdW-DF2, so their agreement shows little. RPBE has no dispersion, and can leave a molecule unbound on those structures, which acts as a false barrier to its landing, so its kinetics means little for bulky precursors. r²SCAN+rVV10 would make this slab a magnet, so for states with a moment it ran without spin, and rev-vdW-DF2's change with spin was added. ", "network": "The steps were listed by rule: the loss of each ligand, the scissions of small fragments, chosen transfers of H and of ligands, and the ways to volatile products. A step outside that list may be faster. A metal complex or silane that any of our cycles doses is taken only in the pose in which it lands, even where a step makes it on the face. Some have a form that is lower by 0.2 to about 2 eV, so such a step can be far too slow. A larger ligand breaks down only by the one or two routes that a rough search with the learned potential PET-MAD found easiest, and takes H in one order. That choice matters: for one Ru precursor, adding other cycles' carbon fragments cut the growth 7 to 600 times, and the precursor's own deposition thousands of times. The co-reactant by itself runs on all this cycle's steps, which depend on the precursor's ligands, so its own deposit, and whether growth counts as self-limited, can differ greatly between cycles on one face.", "rates": "Harmonic transition-state theory, on the adsorbates' own modes less a saddle's lowest, with those under 50 cm⁻¹ raised to that, and ideal gases with their full entropy. There's no tunnelling, and equivalent paths count once. Diffusion and a molecule's landing in its adsorbed state are assumed to have no barrier. An atom joins or leaves a solid, with no barrier, as a bare adatom. On a flat face a lone one usually lies well above the solid, so the last ligand may leave more easily at a real step or island. A metal atom can also do so with one of the face's O, as at a kink, and in a further run with one halogen. Either can give etching, which may or may not be real. Where DFT's layers of a compound film's own elements, or of Al or Zn, gather into islands, atoms also pass straight between those and the solids, which can speed etching as well as growth, though a step's values are a lone adatom's. Other atoms first have to leave theirs.", "simulation": "Our own mean-field rate equations, with 15 sites a nm² and nothing fitted to measurements, ran from the clean face for up to 100 cycles. Residues can go on building up for thousands, so even a growth that isn't marked as still changing may later fall, or stop. By-products never return, one with a metal, Si or B but no C or H leaves no faster than its vapour pressure in that functional allows (where it isn't also a reactant, and the calculated solids and 100 Pa of O2 can make it up; RPBE's is often many powers of ten above the others', and can give false etching), and the face keeps its structure. In a cycle, residues stay on top and block the face, and a solid that their chemical potentials favour is only noted. The precursor was also run by itself, on the steps that all its cycles on this face share, and once more with its metal's carbides, nitrides, oxides and phosphides free to grow and one atomic layer of the film within reach. Any carbon of its own can also become graphite, with no barrier, in a third such run, and in no other. In those three its own O, and its N except on a nitride, are crowded as its other fragments are. No other solid has a surface of its own, so the model can miss the growth of an oxide that ends a real window. The cycles ended sooner only where they repeated exactly, or were very slow to integrate. Any others are marked as still changing if their deposit varied by over 5% plus 0.005 atoms a nm² in the last 30, unless they swing. A swing's mean can depend on the time steps. The metal and each calculated compound of the film's two elements can grow, with no barrier to nucleation or to mixing, though a bare metal atom reaches a compound only through its pure solid, and one atomic layer of the earlier film can react in each cycle, or in the whole of a reactant's run by itself. Many windows rest on that depth. Bare foreign adatoms that are under 1e-20 a site name no solid, unless the face also holds islands of them, or bare carbon chains.", "crowding": "A fragment's binding weakens as in DFT's layers of it, or of one with the same two or more atoms other than H, and steeply beyond the densest, which a small cell can make too sharp for a large ligand. Any other, and NH3, is raised by the layer's spreading pressure times its van der Waals footprint, and if it's volatile by at most its binding. Any attraction in DFT's layers is left out, unless single atoms gather into islands. A gas with a calculated vapour pressure counts as volatile above 1e-4 Pa, a sharp switch that can itself start or stop the growth. Only this cycle's own layers lend their curves, so another cycle on this face may crowd the same fragment differently. A molecule that may lie on top of the layer takes almost no room, so one that evaporates slowly can pile up past a layer. A metal complex's saddle is raised as its reactants are, and any other by the mean of its two sides. There are no hydrogen bonds between unlike species, so NH3 and H2O are hindered too much. In 5678 of our rev-vdW-DF2 calculations of a fragment or a saddle in a layer of another, made after this rule was chosen, the mean rise was 0.52 eV, and 0.80 eV by this rule, whose mean error was 0.50 eV (77% of the rises' mean size). 40% of those layers were of O, CO, Cl or F, and 75% on pure metals. A full layer can jam, since a step's products need their whole size in it, which can give a false lack of growth. Growth can be very sensitive to those sizes: making one residue 7% smaller cut one cycle's a hundredfold, and giving fragments that differ only in H their own sizes, in place of one, moved some onsets by over 200 K, in several functionals alike. The model also assumes that H crowds only H, that bare metal atoms crowd only each other, that a co-reactant's own O, N, halogen, Si, B, Al or Zn species crowd only each other (but for O beside a halide or oxide precursor), and that all the rest crowd each other. In DFT's layers those groups do crowd each other. The assumption stands in for a real layer's defects and for reactions on top of it, so the groups' amounts can add up to more than a real face holds. One further run has a single group. Where a layer was calculated in two cells, and its lone fragment binds more strongly in the wider one than in the narrower, that gain is left out, as is any smaller repulsion."}, "checks_against_measurements": ["This model missed our pass mark against published processes (70% of each outcome right, and temperatures within 50 K, better than guessing their median and 75% in order). So did an earlier version, whose cases guided its changes. It ran at its own doses, on flat faces, and is fitted to no case, but wasn't built blind to any. Growth counted, self-limited or not, at any temperature that the paper tried, unless one foreign solid stayed favoured. The figures are rev-vdW-DF2's. Its new cases are too few for a pass. Of 6 processes that grew the metal, it grew it in 3, but all of those are just old cases with one more dose. In 6 that grew an oxide or a nitride, it grew no metal, but nothing else either. For 7 precursors, its temperatures of decomposition were a mean 219 K from the published ones (42% of the absolute temperature; +162 K with its sign), or 120 K (23%; +40 K) if their carbon can become graphite, against 85 K for guessing their median. Many of the published ones are only upper bounds, and one is disputed. On the old cases, which are no test of the changes, it grew the metal in 19 of the 24 that did (RPBE in 4, and rev-vdW-DF2 in 2 if every adsorbate crowds every other), and wrongly in 3 of the 11 that didn't. It was off by 78 K (16%; +58 K) in 18 lowest reported temperatures of growth, against 47 K for guessing, and by 267 K (50%; +255 K) in 8 of decomposition, or 126 K (24%; +37 K) with graphite, against 86 K. Temperatures outside 50 to 650 °C count as those ends, and without graphite 9 of the 15 precursors didn't decompose below 650 °C. Most of the processes that grew the metal burn the ligands of Ru, Rh or Ir, and none confirms the model's growth from a chloride, or of a silicide or an aluminide.", "Against the tabulated enthalpies of 26 whole reactions of 12 precursors (halides, carbonyls and RuO₄), for each molecule of precursor, the mean absolute error was 1.57 eV (47% of the mean size) in rev-vdW-DF2, 1.59 (47%) in r²SCAN+rVV10, 1.94 (57%) in optB88-vdW and 1.76 (52%) in RPBE. Every one was too far uphill in every method, so the methods' spread doesn't show this error. VASP repeated three of them in all but RPBE, and was a further 0.05 to 0.36 eV uphill (2% to 13% of the error). In rev-vdW-DF2, 93 differences between them of over 0.3 eV (5.1 on average) were 15% off, and 95% had the right sign. So rev-vdW-DF2 missed our pass mark (0.5 eV and 15%). For 3 that burn two precursors' ligands, the mean absolute error was 5.53 eV (8.9% of the mean size) in rev-vdW-DF2, 4.46 (7.1%) in r²SCAN+rVV10, 5.67 (9.1%) in optB88-vdW and 4.88 (7.8%) in RPBE. So rev-vdW-DF2 missed our pass mark (the same).", "Against 15 barriers of small molecules on Ru, Rh, Ir and NiAl, derived from measurements (three are those of functionals that match molecular beams, one of them RPBE), the mean absolute error was 0.41 eV (46% of the mean size) in rev-vdW-DF2, 0.50 (55%) in r²SCAN+rVV10, 0.35 (39%) in optB88-vdW and 0.16 (18%) in RPBE. On average rev-vdW-DF2 put the 7 from the gas 0.56 eV (77%) too low, the 5 splittings on the surface 0.29 eV (31%) too low and the 3 recombinations 0.28 eV (22%) too high. In rev-vdW-DF2, 29 differences between them of over 0.2 eV (0.87 on average) were 58% off, and 86% had the right sign. So rev-vdW-DF2 missed our pass mark (0.2 eV and 25%, with differences under 50% off and 85% right in sign). RPBE met it. Trends between faces are barely tested. No measured case had a halogen, a precursor or a large ligand, or was on Mo or a silicide.", "Against 9 binding energies of H, O and small molecules on Ru, Rh and Ir, derived from measurements, the mean absolute error was 0.33 eV (29% of the mean size) in rev-vdW-DF2, 0.49 (43%) in r²SCAN+rVV10, 0.33 (29%) in optB88-vdW and 0.29 (25%) in RPBE. In rev-vdW-DF2, all of them were too strong. RPBE's error is mostly that of NH₃ and two alkanes, which it binds too weakly or not at all. In rev-vdW-DF2, 7 differences between them of over 0.2 eV (0.61 on average) were 25% off, and 100% had the right sign. So rev-vdW-DF2 missed our pass mark (0.2 eV and 25%, with differences under 50% off and 85% right in sign). Trends between faces are barely tested. No measured case had a halogen, a precursor or a large ligand, or was on Mo or a compound."], "this_network": {"fragments": 66, "steps": {"with a saddle": 79, "with no saddle on their lowest proposed path": 2, "with an estimated top": 4, "dropped, since a fragment of theirs falls apart by itself": 1}, "layers": 11}, "how_steps_are_given": "Each functional's list is the reaction energy and the barrier (electronic, in eV), and log10 of the rate constant per second at 200, 300 and 400 °C. All are for the bare face, and count from reactants that lie apart, so crowding changes them. A rate is the constant times each reactant's coverage, and a landing's is for one site at its dose's pressure. The bonds and the prefactor are rev-vdW-DF2's, and the prefactor goes with the electronic barrier at 300 °C. The lists of fastest steps rank only scissions, chosen transfers and desorption, and not additions or most other reverse steps, which may be faster.", "cycle": {"simulation": "rev-vdW-DF2's at 375 °C", "outcome": "self-limited growth, with solid C favoured", "its last cycle's balance for each Co atom, to two figures, without traces but with side reactions, which an endless supply of gas can make huge": "CoCp2(g) + 1.1 AlI3(g) + 5.7 H2(g) → CoAl(s) + 0.081 AlI(g) + 1.5 CH3CHCH2(g) + 2.4 C2H4(g) + 1.5 I2(g) + 0.71 CH4(g) + 0.061 I(g)", "doubt": "For its gases to leave at 375 °C, the model's crowding has to weaken their binding: I2's by at least 2.2 eV. On a real face they may stay, or react in another way.", "route": "One closed route along that cycle's net flows, for one unit of CoAl. Others run beside it, so its net reaction needn't be the balance.", "net": {"reaction": "CoCp2(g) + AlI3(g) + 5 H2(g) → CoAl(s) + 2 CH3CHCH2(g) + 2 C2H4(g) + 3/2 I2(g)", "electronic energy, and free energy at 200, 300 and 400 °C with each gas at 1 bar, in eV": {"rev-vdW-DF2": [-0.47, 0.71, 0.78, 0.88], "r²SCAN+rVV10": [-0.32, 0.86, 0.94, 1.03], "optB88-vdW": [-0.45, 0.73, 0.8, 0.9], "RPBE": [-0.96, 0.22, 0.29, 0.39]}, "agreement": "The functionals agree on the sign at 300 °C, where they differ by up to 0.65 eV, or 93% of its mean size.", "by_other_methods": {"about": "Enthalpy at 298 K, partly from measurement. The gases and the solid's free atoms are in each method, in Gaussians, with rev-vdW-DF2's vibrations. The atoms condense by their elements' measured enthalpies of sublimation (CRC Handbook, 2000), and a compound forms from its elements in rev-vdW-DF2. It has no spin–orbit coupling, whose lowering of a heavy atom would put deposition further downhill. No rate or simulation uses it. Against the tabulated enthalpies of 12 reductions of gaseous halides and oxides by H₂, the mean absolute error was 0.46 eV (20% of the mean size) in ωB97M-V, 0.55 (23%) in ωB97M(2) and 0.35 (15%) in CCSD(T). So ωB97M-V missed our pass mark (0.5 eV and 15%). On the 26 reactions by which the slabs' methods were checked, the mean absolute error was 0.72 eV (21% of the mean size) in ωB97M-V, 0.85 (25%) in ωB97M(2) and 0.32 (9.4%) in CCSD(T). On the 3 that burn ligands, the mean absolute error was 1.68 eV (2.7% of the mean size) in ωB97M-V, 1.68 (2.7%) in ωB97M(2) and 0.32 (2.1%) in CCSD(T) (on the 1 that gave a value). No scored case had Rh or Ir. The double hybrid ωB97M(2) can break down on Ni and Co complexes: it gives 4.0 eV for Ni(CO)4 → Ni + 4 CO, over twice CCSD(T)'s 1.9. No scored case had Co.", "enthalpy_at_25_°C_eV": {"ωB97M-V": -0.32, "ωB97M(2)": 1.55}}}, "doses": [{"dose": "CoCp2", "sum": "CoCp2(g) + Al* → CoAl(s) + 2 CCHCHCC* + 3 H2(g)", "steps": [{"step": "CoCp2(g) → CoCp2*", "rev-vdW-DF2": [-1.34, 0.0, 3.8, 3.7, 3.7], "r²SCAN+rVV10": [-1.46, 0.0, 3.8, 3.7, 3.7], "optB88-vdW": [-1.2, 0.0, 3.8, 3.7, 3.7], "RPBE": [0.12, 0.12, -3.1, -2.8, -2.6]}, {"step": "CoCp2* → Co(cyclo[CCHCHCHCH])(Cp)* + H*", "rev-vdW-DF2": [-1.8, 0.08, 12.8, 13.0, 13.0], "r²SCAN+rVV10": [-1.74, 0.14, 12.2, 12.4, 12.6], "optB88-vdW": [-1.78, 0.09, 12.7, 12.9, 13.0], "RPBE": [-1.45, 0.1, 12.6, 12.8, 12.9], "bonds_at_the_saddle": "C–H 1.48 Å", "log10_prefactor": 13.7}, {"step": "Co(cyclo[CCHCHCHCH])(Cp)* → Co(Cp)* + cyclo[CCHCHCHCH]*", "rev-vdW-DF2": [0.49, 0.9, 4.0, 5.6, 6.8], "r²SCAN+rVV10": [0.59, 0.95, 3.4, 5.2, 6.4], "optB88-vdW": [0.41, 0.83, 4.7, 6.3, 7.3], "RPBE": [0.37, 0.97, 3.2, 5.0, 6.2], "bonds_at_the_saddle": "Co–C 2.82 Å", "log10_prefactor": 13.5}, {"step": "Co(Cp)* → Co(cyclo[CCHCHCHCH])* + H*", "rev-vdW-DF2": [0.32, 1.04, 2.7, 4.3, 5.5], "r²SCAN+rVV10": [0.18, 1.01, 3.0, 4.6, 5.7], "optB88-vdW": [0.46, 1.2, 0.9, 2.9, 4.3], "RPBE": [0.63, 1.37, -0.8, 1.5, 3.0], "bonds_at_the_saddle": "C–H 1.55 Å", "log10_prefactor": 13.5}, {"step": "Co(cyclo[CCHCHCHCH])* → Co* + cyclo[CCHCHCHCH]*", "rev-vdW-DF2": [0.59, 0.78, 5.4, 6.8, 7.7], "r²SCAN+rVV10": [1.8, 3.8, 5.2], "optB88-vdW": [0.52, 0.71, 6.2, 7.4, 8.3], "RPBE": [0.69, 0.83, 4.8, 6.3, 7.4], "bonds_at_the_saddle": "Co–C 2.81 Å", "log10_prefactor": 13.6}, {"step": "cyclo[CCHCHCHCH]* → cyclo[CCCHCHCH]* + H*", "times": "2", "rev-vdW-DF2": [-0.44, 0.43, 9.9, 10.5, 10.9], "r²SCAN+rVV10": [-0.65, 0.28, 11.4, 11.8, 12.0], "optB88-vdW": [-0.42, 0.46, 9.5, 10.2, 10.7], "RPBE": [-0.54, 0.31, 11.1, 11.5, 11.8], "bonds_at_the_saddle": "C–H 1.50 Å", "log10_prefactor": 14.3}, {"step": "cyclo[CCCHCHCH]* → CCHCHCHC*", "times": "2", "rev-vdW-DF2": [-1.17, 0.49, 8.0, 8.8, 9.5], "r²SCAN+rVV10": [-1.2, 0.56, 7.2, 8.2, 8.9], "optB88-vdW": [0.48, 8.1, 8.9, 9.5], "RPBE": [-1.21, 0.55, 7.4, 8.3, 9.0], "bonds_at_the_saddle": "C–C 2.10 Å", "log10_prefactor": 13.2}, {"step": "CCHCHCHC* → CCHCHCC* + H*", "times": "2", "rev-vdW-DF2": [0.36, 1.83, -4.7, -1.6, 0.6], "r²SCAN+rVV10": [0.25, 1.78, -4.2, -1.1, 1.0], "optB88-vdW": [0.44, 1.93, -5.7, -2.4, -0.1], "RPBE": [0.56, 2.08, -7.3, -3.7, -1.2], "bonds_at_the_saddle": "C–H 1.55 Å", "log10_prefactor": 14.5}, {"step": "2 H* → H2*, with no saddle by assumption", "times": "3", "note": "Many starts of H2* fell apart as they relaxed on the learned potential PET-MAD, so the simulation lets it split and rejoin with no saddle, beside any path that has one. DFT didn't test that.", "reaction_energy_eV": {"rev-vdW-DF2": 1.43, "r²SCAN+rVV10": 1.67, "optB88-vdW": 1.3, "RPBE": 1.2}}, {"step": "H2* → H2(g)", "times": "3", "rev-vdW-DF2": [0.04, 0.04, 11.6, 11.5, 11.4], "r²SCAN+rVV10": [0.04, 0.04, 11.7, 11.6, 11.5], "optB88-vdW": [0.05, 0.05, 11.5, 11.4, 11.3], "RPBE": [0.0, 0.0, 12.1, 11.9, 11.8], "log10_prefactor": 11.9}, {"step": "Co* → Co(s)", "note": "r²SCAN+rVV10's energy is left out, since the adatom's borrowed change with spin wouldn't cancel against the solid's own. That functional's simulation still uses it.", "reaction_energy_eV": {"rev-vdW-DF2": -0.96, "optB88-vdW": -0.91, "RPBE": -0.7}}, {"step": "Co(s) + Al* → CoAl(s)", "reaction_energy_eV": {"rev-vdW-DF2": -0.65, "r²SCAN+rVV10": -0.53, "optB88-vdW": -0.62, "RPBE": -0.77}}]}, {"dose": "AlI3", "sum": "AlI3(g) → Al* + 3/2 I2(g)", "steps": [{"step": "AlI3(g) → AlI3*", "rev-vdW-DF2": [-3.56, 0.0, 4.6, 4.6, 4.5], "r²SCAN+rVV10": [-3.9, 0.0, 4.4, 4.6, 4.5], "optB88-vdW": [-3.36, 0.0, 4.6, 4.6, 4.5], "RPBE": [-2.09, 0.0, 4.6, 4.6, 4.5]}, {"step": "AlI3* → AlI* + 2 I*, with no saddle by assumption", "note": "Many starts of AlI3* fell apart as they relaxed on the learned potential PET-MAD, so the simulation lets it split and rejoin with no saddle, beside any path that has one. DFT didn't test that.", "reaction_energy_eV": {"rev-vdW-DF2": -0.66, "r²SCAN+rVV10": -0.79, "optB88-vdW": -0.67, "RPBE": -0.8}}, {"step": "AlI* → Al* + I*", "rev-vdW-DF2": [-0.15, 0.39, 8.2, 8.9, 9.4], "r²SCAN+rVV10": [-0.18, 0.5, 7.0, 7.9, 8.6], "optB88-vdW": [-0.06, 0.44, 7.6, 8.4, 9.0], "RPBE": [0.27, 0.79, 3.9, 5.3, 6.4], "bonds_at_the_saddle": "Al–I 3.96 Å", "log10_prefactor": 12.3}, {"step": "2 I* → I2(g)", "times": "3/2", "note": "No minimum was found for I2*, whose pieces stand for it.", "rev-vdW-DF2": [4.36, 4.36, -30.1, -22.2, -16.6], "r²SCAN+rVV10": [4.88, 4.88, -35.6, -26.7, -20.4], "optB88-vdW": [4.25, 4.25, -28.9, -21.2, -15.7], "RPBE": [3.38, 3.38, -19.7, -13.5, -9.3], "log10_prefactor": 16.2}]}, {"dose": "H2", "sum": "2 CCHCHCC* + 8 H2(g) → 2 CH3CHCH2(g) + 2 C2H4(g)", "steps": [{"step": "CCHCHCC* → CHCC* + CHC*", "times": "2", "rev-vdW-DF2": [1.02, 1.66, -4.3, -1.4, 0.7], "r²SCAN+rVV10": [0.87, 1.53, -3.0, -0.3, 1.7], "optB88-vdW": [1.03, 1.71, -5.0, -1.9, 0.3], "RPBE": [1.35, 1.89, -6.9, -3.5, -1.1], "bonds_at_the_saddle": "C–C 2.17 Å", "log10_prefactor": 13.2}, {"step": "H2(g) → H2*", "times": "8", "rev-vdW-DF2": [-0.04, 0.0, 5.8, 5.7, 5.7], "r²SCAN+rVV10": [-0.04, 0.0, 5.8, 5.7, 5.7], "optB88-vdW": [-0.05, 0.0, 5.8, 5.7, 5.7], "RPBE": [0.0, 0.0, 5.8, 5.7, 5.7]}, {"step": "H2* → 2 H*, with no saddle by assumption", "times": "8", "note": "Many starts of H2* fell apart as they relaxed on the learned potential PET-MAD, so the simulation lets it split and rejoin with no saddle, beside any path that has one. DFT didn't test that.", "reaction_energy_eV": {"rev-vdW-DF2": -1.43, "r²SCAN+rVV10": -1.67, "optB88-vdW": -1.3, "RPBE": -1.2}}, {"step": "CHCC* + H* → CH2CC*", "times": "2", "rev-vdW-DF2": [-0.03, 0.8, 4.1, 5.7, 6.7], "r²SCAN+rVV10": [0.09, 0.86, 3.5, 5.1, 6.3], "optB88-vdW": [-0.1, 0.85, 3.6, 5.2, 6.3], "RPBE": [-0.39, 0.74, 4.8, 6.2, 7.2], "bonds_at_the_saddle": "C–H 1.62 Å", "log10_prefactor": 12.7}, {"step": "CH2CC* + H* → CH3CC*", "times": "2", "rev-vdW-DF2": [-0.12, 0.87, 3.2, 4.8, 5.9], "r²SCAN+rVV10": [-0.1, 0.9, 2.9, 4.5, 5.7], "optB88-vdW": [-0.16, 0.89, 3.1, 4.7, 5.8], "RPBE": [-0.19, 0.97, 2.2, 4.0, 5.2], "bonds_at_the_saddle": "C–H 1.59 Å", "log10_prefactor": 12.5}, {"step": "CH3CC* + H* → CH3CCH*", "times": "2", "rev-vdW-DF2": [-0.12, 0.87, 3.9, 5.5, 6.7], "r²SCAN+rVV10": [-0.15, 0.93, 3.2, 5.0, 6.2], "optB88-vdW": [-0.15, 0.88, 3.7, 5.4, 6.5], "RPBE": [-0.07, 0.88, 3.8, 5.5, 6.6], "bonds_at_the_saddle": "C–H 1.55 Å", "log10_prefactor": 13.2}, {"step": "CH3CCH* + H* → CH3CHCH*", "times": "2", "rev-vdW-DF2": [0.77, 1.32, -1.3, 1.2, 2.9], "r²SCAN+rVV10": [0.97, 1.51, -3.3, -0.5, 1.5], "optB88-vdW": [0.71, 1.29, -1.0, 1.5, 3.2], "RPBE": [0.61, 1.29, -1.0, 1.4, 3.1], "bonds_at_the_saddle": "C–H 1.51 Å", "log10_prefactor": 12.8}, {"step": "CH3CHCH* + H* → CH3CHCH2*", "times": "2", "rev-vdW-DF2": [0.23, 0.5, 7.5, 8.5, 9.1], "r²SCAN+rVV10": [0.25, 0.52, 7.3, 8.3, 9.0], "optB88-vdW": [0.21, 0.52, 7.3, 8.3, 9.0], "RPBE": [0.21, 0.52, 7.3, 8.3, 9.1], "bonds_at_the_saddle": "C–H 1.68 Å", "log10_prefactor": 12.9}, {"step": "CH3CHCH2* → CH3CHCH2(g)", "times": "2", "rev-vdW-DF2": [1.39, 1.39, 3.3, 5.8, 7.6], "r²SCAN+rVV10": [1.67, 1.67, 0.3, 3.4, 5.5], "optB88-vdW": [1.25, 1.25, 4.8, 7.0, 8.6], "RPBE": [0.44, 0.44, 13.0, 13.1, 13.1], "log10_prefactor": 18.0}, {"step": "CHC* + H* → CH2C*", "times": "2", "rev-vdW-DF2": [0.02, 0.92, 3.8, 5.5, 6.7], "r²SCAN+rVV10": [0.06, 0.96, 3.3, 5.1, 6.4], "optB88-vdW": [0.0, 0.95, 3.4, 5.2, 6.5], "RPBE": [-0.16, 0.81, 4.9, 6.4, 7.5], "bonds_at_the_saddle": "C–H 1.48 Å", "log10_prefactor": 13.6}, {"step": "CH2C* + H* → CH2CH*", "times": "2", "rev-vdW-DF2": [0.51, 0.88, 3.4, 5.1, 6.2], "r²SCAN+rVV10": [0.62, 1.01, 2.1, 4.0, 5.3], "optB88-vdW": [0.47, 0.86, 3.6, 5.2, 6.4], "RPBE": [0.46, 0.91, 3.1, 4.8, 6.0], "bonds_at_the_saddle": "C–H 1.58 Å", "log10_prefactor": 12.8}, {"step": "CH2CH* + H* → C2H4*", "times": "2", "rev-vdW-DF2": [0.2, 0.5, 7.4, 8.4, 9.1], "r²SCAN+rVV10": [0.22, 0.52, 7.3, 8.3, 9.0], "optB88-vdW": [0.18, 0.52, 7.3, 8.3, 9.0], "RPBE": [0.16, 0.51, 7.4, 8.3, 9.0], "bonds_at_the_saddle": "C–H 1.70 Å", "log10_prefactor": 12.8}, {"step": "C2H4* → C2H4(g)", "times": "2", "rev-vdW-DF2": [1.4, 1.4, 2.4, 5.0, 6.7], "r²SCAN+rVV10": [1.69, 1.69, -0.7, 2.4, 4.5], "optB88-vdW": [1.25, 1.25, 4.0, 6.3, 7.8], "RPBE": [0.61, 0.61, 10.8, 11.9, 12.6], "log10_prefactor": 17.2}]}]}, "competing_reactions": {"fastest_steps_of_each_reactant_and_ligand": {"CoCp2*": [{"step": "CoCp2* → Co(cyclo[CCHCHCHCH])(Cp)* + H*", "values": "as above"}, {"step": "CoCp2* → CoCp2(g)", "rev-vdW-DF2": [1.34, 1.34, 4.3, 6.8, 8.5], "r²SCAN+rVV10": [1.46, 1.46, 3.1, 5.8, 7.6], "optB88-vdW": [1.2, 1.2, 5.8, 8.0, 9.6], "RPBE": [-0.12, 0.0, 13.0, 13.1, 13.1], "log10_prefactor": 18.6}, {"step": "CoCp2* → Co(Cp)* + (Cp)*", "note": "Its top is the highest of several saddles.", "rev-vdW-DF2": [-1.5, 0.89, 2.9, 4.6, 5.7], "r²SCAN+rVV10": [-1.45, 0.97, 2.1, 3.9, 5.2], "optB88-vdW": [-1.52, 0.9, 2.9, 4.5, 5.7], "RPBE": [-1.29, 0.89, 3.0, 4.6, 5.8], "bonds_at_the_saddle": "Co–C 2.02 Å", "log10_prefactor": 12.4}], "AlI3*": [{"step": "AlI3* → AlI* + 2 I*, with no saddle by assumption", "values": "as above"}, {"step": "AlI3* → AlI2* + I*", "rev-vdW-DF2": [-0.5, 0.13, 11.1, 11.3, 11.5], "r²SCAN+rVV10": [-0.61, 0.19, 10.4, 10.7, 11.0], "optB88-vdW": [-0.5, 0.08, 11.5, 11.7, 11.8], "RPBE": [-0.59, 0.11, 11.2, 11.4, 11.6], "bonds_at_the_saddle": "Al–I 3.51 Å", "log10_prefactor": 12.4}, {"step": "AlI3* → AlI3(g)", "rev-vdW-DF2": [3.56, 3.56, -19.5, -13.1, -8.7], "r²SCAN+rVV10": [3.9, 3.9, -23.2, -16.2, -11.2], "optB88-vdW": [3.36, 3.36, -17.4, -11.4, -7.2], "RPBE": [2.09, 2.09, -3.9, -0.3, 2.3], "log10_prefactor": 18.1}], "H2*": [{"step": "H2* → H2(g)", "values": "as above"}, {"step": "H2* → 2 H*", "rev-vdW-DF2": [-1.43, 0.07, 10.5, 10.5, 10.6], "r²SCAN+rVV10": [-1.67, 0.01, 11.1, 11.1, 11.1], "optB88-vdW": [-1.3, 0.08, 10.3, 10.4, 10.5], "RPBE": [-1.2, 0.15, 9.6, 9.8, 10.0], "bonds_at_the_saddle": "H–H 0.76 Å", "log10_prefactor": 11.1}], "(Cp)*": [{"step": "(Cp)* → cyclo[CCHCHCHCH]* + H*", "rev-vdW-DF2": [0.2, 0.78, 6.6, 7.9, 8.8], "r²SCAN+rVV10": [0.3, 0.87, 5.7, 7.1, 8.1], "optB88-vdW": [0.15, 0.74, 7.0, 8.2, 9.1], "RPBE": [0.2, 0.66, 7.9, 8.9, 9.7], "bonds_at_the_saddle": "C–H 1.69 Å", "log10_prefactor": 14.7}]}, "the_precursor_alone": {"about": "One dose and purge of the precursor on the clean face at 400 °C, in rev-vdW-DF2's simulation.", "gases_given_off_less_taken_up_per_nm2": {"H2(g)": 6.6, "CoCp2(g)": -2.2}, "left_on_each_nm2": {"CCHCHCC*": 4.3, "Co*": 0.29, "CCC*": 0.073}, "one_of_its_routes": "CoCp2(g) → Co(s) + 2 CCHCHCC* + 3 H2(g)", "steps": [{"step": "CoCp2(g) → CoCp2*", "values": "as above"}, {"step": "CoCp2* → Co(cyclo[CCHCHCHCH])(Cp)* + H*", "values": "as above"}, {"step": "Co(cyclo[CCHCHCHCH])(Cp)* → Co(Cp)* + cyclo[CCHCHCHCH]*", "values": "as above"}, {"step": "Co(Cp)* → Co(cyclo[CCHCHCHCH])* + H*", "values": "as above"}, {"step": "Co(cyclo[CCHCHCHCH])* → Co* + cyclo[CCHCHCHCH]*", "values": "as above"}, {"step": "cyclo[CCHCHCHCH]* → cyclo[CCCHCHCH]* + H*", "times": "2", "values": "as above"}, {"step": "cyclo[CCCHCHCH]* → CCHCHCHC*", "times": "2", "values": "as above"}, {"step": "CCHCHCHC* → CCHCHCC* + H*", "times": "2", "values": "as above"}, {"step": "2 H* → H2*, with no saddle by assumption", "times": "3", "values": "as above"}, {"step": "H2* → H2(g)", "times": "3", "values": "as above"}, {"step": "Co* → Co(s)", "values": "as above"}]}, "by_thermodynamics": {"about": "Each reactant's most favourable overall reaction by itself or with the film, whatever its rate, among the calculated solids and this network's gases, by rev-vdW-DF2's free energy at 300 °C.", "CoCp2": {"reaction": "CoCp2(g) → Co(s) + 15/2 C(s) + 5/2 CH4(g)", "electronic energy, and free energy at 200, 300 and 400 °C with each gas at 1 bar, in eV": {"rev-vdW-DF2": [-4.98, -5.65, -5.78, -5.89], "r²SCAN+rVV10": [-5.1, -5.76, -5.89, -6.0], "optB88-vdW": [-5.12, -5.78, -5.91, -6.03], "RPBE": [-3.95, -4.61, -4.74, -4.86]}, "agreement": "The functionals agree on the sign at 300 °C, where they differ by up to 1.17 eV, or 21% of its mean size."}, "AlI3": "none", "H2": "none"}, "decomposition_in_the_gas": {"method": "Single points in Gaussian bases in our DFT code, on PBE0-D3(BJ) structures, for the single steps that a search with the learned potential OrbMol-v2 found likeliest. Saddles have transition-state theory's rates, and bonds that break without one a ceiling, from rejoining at every collision. The rates are for 10 Pa of the vapour in 100 Pa of N2, and are forward ones alone, so less is lost where the products rejoin. Surfaces, chains and routes of several steps aren't counted, and can be far faster. Against 5 measured rates of silanes' and aluminium alkyls' eliminations at high pressure, the rates were off by a mean factor of 18.1 in ωB97M-V, 19.8 in PBE0-D3(BJ) and 86.0 in r²SCAN-D4. As free-energy barriers, in ωB97M-V, 8 differences between them of over 0.2 eV (0.68 on average) were 29% off, and 100% had the right sign. So ωB97M-V missed our pass mark (tenfold, with differences under 50% off and 85% right in sign). No transition metal's rate was checked, nor the slowing at low pressure. These rates aren't in the simulation.", "CoCp2": {"fastest_at_400_°C": "CoCp2 → CoCp + Cp", "doubts": ["Some of these results are doubtful; see the notes after them."], "log10 of a ceiling on the calculated channels' forward rate per second at 200, 300 and 400 °C": {"ωB97M-V": [-18.3, -11.6, -6.9], "PBE0-D3(BJ)": [-18.1, -11.4, -6.7], "r²SCAN-D4": [-22.8, -15.3, -10.0], "ωB97M(2)": [-30.3, -21.5, -15.3], "CCSD(T)": [-26.1, -18.1, -12.4]}, "notes_on_the_results": {"doubts": ["ωB97M-V's energy of CoCp2 → CoCp + Cp is 71 kJ/mol below CCSD(T)'s 435 (both electronic), so the main value is unsure.", "The energy of CoCp2 → CoCp + Cp by ωB97M(2) lies 68 kJ/mol outside the other functionals' 361 to 404 (all electronic). Either side may be wrong."]}}, "AlI3": {"fastest_at_400_°C": "AlI3 → AlI2 + I", "log10 of a ceiling on the calculated channels' forward rate per second at 200, 300 and 400 °C": {"ωB97M-V": [-21.0, -15.3, -11.3], "PBE0-D3(BJ)": [-20.9, -15.2, -11.2], "r²SCAN-D4": [-20.4, -14.8, -10.9], "ωB97M(2)": [-22.0, -16.1, -12.0], "CCSD(T)": [-21.9, -16.1, -12.0]}, "notes_on_the_results": {"doubts": ["The splitting of Al2I6 isn't counted as decomposition. In ωB97M-V, 14.1% of the formula units in 10 Pa are single AlI3 at 100 °C, and 100% at 400 °C. The total lacks their reactions with each other, and the oligomers' own channels."]}}, "H2": {"fastest_at_400_°C": "H2 → 2 H", "log10 of a ceiling on the calculated channels' forward rate per second at 200, 300 and 400 °C": {"ωB97M-V": [-39.8, -31.6, -25.8], "PBE0-D3(BJ)": [-38.0, -30.1, -24.5], "r²SCAN-D4": [-39.4, -31.3, -25.6], "ωB97M(2)": [-39.8, -31.6, -25.8], "CCSD(T)": [-40.2, -31.9, -26.1]}}}}, "simulated_growth": {"about": "Simulated every 25 °C. Growth is the metal's atoms a nm² in the last cycle, and counts from 0.15. It's unlimited, as in chemical vapour deposition, if it's over 30 or if a dose of the precursor by itself still deposits over a quarter as much after 200 to 1,900 s of it, on the shared steps, which lack any traps or routes that this cycle's add. That deposit may then still be changing, by tenfold or more. What one reactant deposits otherwise is named at about that share, and etching is a net loss of the metal. Such rates assume an endless supply of gas. Self-limited growth needn't be saturated, since the cycle may clear the residues that stop a reactant by itself. A window is where growth is self-limited, the metal's share of the deposit is within 9 at.% of the film's, the precursor doesn't go on depositing with its residues, and no foreign solid is named. One is named only if it's favoured at the end of every dose (in unlimited growth, of the precursor's), among the elements and the incomplete set of compounds, nearly all binary, that were calculated. The face also has to hold over one atom a nm² of each of its foreign elements, even if only in whole ligands, so a solid may be favoured within a window too. Of several, the one that gains most for each of its atoms is named, though another may be more stable. All four functionals put every checked deposition from a halide, a carbonyl or RuO4 too far uphill, by about half of its enthalpy's mean size, so a lack of growth, or etching, may be false even where they agree.", "doubt": "The precursor's carbon has no sink in the model's main runs, so any that stays shuts the face, and limits the growth by assumption. A lack of deposition by the precursor alone, or a window's upper end, is therefore no sign that it's stable. In the other limit, if its carbon can also become graphite with no barrier, which may be too easy, the precursor alone first goes on depositing at 325 °C in rev-vdW-DF2. Only bare C atoms and chains become graphite, so any other fragments can jam the face, and delay that by over 100 K.", "rev-vdW-DF2": {"outcomes": {"50 to 325 °C": "no growth of CoAl", "350 to 450 °C": "self-limited growth, with solid C favoured", "475 to 650 °C": "self-limited growth"}, "°C": [100, 150, 200, 250, 300, 350, 400], "Co in a cycle": [0, 0, 0, 0, 0.015, 0.61, 0.93], "Al in a cycle": [0, 0, 0, 0, 0.015, 0.61, 0.93], "Co from the precursor alone, with no sink for its carbon": [0.016, 0, 0, 0, 0, 0, 0], "Co from the precursor alone, if its residues can form solids, and its carbon graphite, with no barrier": [0.016, 0, 0, 0, 0.027, 1.4, 2.4], "still_changing_in_the_last_cycle": "100 °C", "C left in broken ligands by its first dose": [10, 20, 22, 22, 22, 22, 22], "at_325_°C_where_the_cycles_give_no_growth": {"left_on_each_nm2": {"I*": 4.4, "CCHCHCHC*": 2.3, "CCHCHCC*": 1.5, "Al*": 0.7}, "most_limiting_step": "CCHCHCC* → CHCC* + CHC*, in the dose and purge of H2. Its barrier on the bare face is 1.66 eV. Made ten times faster both ways, it raises the growth a few cycles later from 0.14 to 0.52, the most of 20 tried that pile up no residue. Over the last 20 of 200 more cycles the mean growth is 0.52 with that haste, and 0.14 without."}}, "r²SCAN+rVV10": {"°C": [100, 150, 200, 250, 300, 350, 400], "Co in a cycle": [0, 0, 0, 0, 0.31, 0.94, 1.9], "Al in a cycle": [0, 0, 0, 0, 0.0059, 0.048, 0.23], "Co from the precursor alone, with no sink for its carbon": [0, 0, 0, 0, 0, 0], "Co from the precursor alone, if its residues can form solids, and its carbon graphite, with no barrier": [0, 0, 0.61, 2.8, 26], "C left in broken ligands by its first dose": [9.6, 20, 22, 22, 22, 22], "at_275_°C_where_the_cycles_give_no_growth": {"left_on_each_nm2": {"I*": 4.4, "CCHCHCHC*": 4.0, "H*": 3.4, "CCHCHCC*": 0.25}, "most_limiting_step": "CCHCHCC* → CHCC* + CHC*, in the dose and purge of H2. Its barrier on the bare face is 1.53 eV. Made ten times faster both ways, it raises the growth a few cycles later from 0.051 to 0.25, the most of 16 tried that pile up no residue. Over the last 20 of 200 more cycles the mean growth is 0.25 with that haste, and 0.051 without."}}, "optB88-vdW": {"outcomes": {"50 to 325 °C": "no growth of CoAl", "350 °C": "no growth of CoAl, with solid C favoured", "375 to 450 °C": "self-limited growth, with solid C favoured", "475 to 575 °C": "self-limited growth", "600 to 625 °C": "self-limited growth, off the film's composition", "650 °C": "no growth of CoAl"}, "°C": [100, 150, 200, 250, 300, 350, 400], "Co in a cycle": [0, 0, 0, 0, 0, 0.095, 0.62], "Al in a cycle": [0, 0, 0, 0, 0, 0.095, 0.62], "Co from the precursor alone, with no sink for its carbon": [0.011, 0, 0, 0, 0, 0, 0], "Co from the precursor alone, if its residues can form solids, and its carbon graphite, with no barrier": [0.011, 0, 0, 0, 0, 0.26, 2.2], "C left in broken ligands by its first dose": [9.6, 19, 22, 22, 22, 22, 22], "at_350_°C_where_the_cycles_give_no_growth": {"left_on_each_nm2": {"I*": 4.4, "CCHCHCHC*": 3.0, "CCHCHCC*": 1.1, "Al*": 0.32}, "most_limiting_step": "CCHCHCC* → CHCC* + CHC*, in the dose and purge of H2. Its barrier on the bare face is 1.71 eV. Made ten times faster both ways, it raises the growth a few cycles later from 0.095 to 0.39, the most of 21 tried that pile up no residue. Over the last 20 of 200 more cycles the mean growth is 0.39 with that haste, and 0.095 without."}}, "RPBE": {"outcomes": {"50 to 425 °C": "no growth of CoAl", "450 to 500 °C": "etching", "525 to 650 °C": "etching; a dose converts or removes nearly all of the main solid within reach, so the amounts may depend on that assumed depth"}, "°C": [100, 150, 200, 250, 300, 350, 400], "Co in a cycle": [0, 0, 0, 0, 0.0055, 0.0073, 0], "Al in a cycle": [0, 0, 0, 0, 0.0055, 0.0073, 0], "Co from the precursor alone, with no sink for its carbon": [0, 0, 0, 0, 0, 0, 0], "Co from the precursor alone, if its residues can form solids, and its carbon graphite, with no barrier": [0, 0, 0, 0, 0, 0, 0.017], "C left in broken ligands by its first dose": [0.013, 0.024, 0.058, 0.11, 0.15, 0.2, 0.27], "at_400_°C_where_the_cycles_give_no_growth": {"left_on_each_nm2": {"I*": 4.4, "Co*": 0.33}, "most_limiting_step": "CoCp2* → Co(cyclo[CCHCHCHCH])(Cp)* + H*, in the dose and purge of CoCp2. Its barrier on the bare face is 0.10 eV. Made ten times faster both ways, it raises the growth a few cycles later from -0.0029 to 0.027, the most of 32 tried that pile up no residue. Over the last 20 of 200 more cycles the mean growth is 0.027 with that haste, and -0.0029 without."}}, "rev-vdW-DF2, if every adsorbate crowds every other": {"50 to 200 °C": "no growth of CoAl", "225 to 350 °C": "no growth of CoAl, with solid C favoured", "375 to 450 °C": "self-limited growth, with solid C favoured", "475 °C": "self-limited growth", "500 to 550 °C": "self-limited growth, off the film's composition", "575 to 650 °C": "self-limited growth"}, "rev-vdW-DF2, if a metal atom can join or leave the film with one halogen, as at a kink": {"50 to 325 °C": "no growth of CoAl", "350 to 450 °C": "self-limited growth, with solid C favoured", "475 to 650 °C": "self-limited growth"}}, "one_simulated_cycle": {"about": "Cycle 44 of rev-vdW-DF2's simulation at 375 °C, on each nm². Only the largest amounts are given.", "doses": [{"dose": "CoCp2", "gases_given_off_less_taken_up": {"H2(g)": 2.5, "CoCp2(g)": -0.87}, "left_after_its_purge": {"I*": 4.4, "CCHCHCC*": 2.3, "CCC*": 1.4, "CCHCC*": 1.1, "Co*": 0.097}, "change_in_solids": {"CoAl(s)": 0.68, "Co(s)": 0.089}}, {"dose": "AlI3", "gases_given_off_less_taken_up": {"I2(g)": 1.3, "AlI3(g)": -0.94, "AlI(g)": 0.07, "I(g)": 0.053, "H2(g)": 0.015}, "left_after_its_purge": {"I*": 4.4, "CCHCHCC*": 2.3, "CCC*": 1.4, "CCHCC*": 1.1, "Al*": 0.65}, "change_in_solids": {"CoAl(s)": 0.18, "Co(s)": -0.089}}, {"dose": "H2", "gases_given_off_less_taken_up": {"H2(g)": -7.5, "C2H4(g)": 2.0, "CH3CHCH2(g)": 1.3, "CH4(g)": 0.62, "HI(g)": 0.011}, "left_after_its_purge": {"I*": 4.4, "C*": 1.3, "CCHCC*": 0.99, "Al*": 0.67, "CCHCHCC*": 0.53}, "change_in_solids": {}}]}, "simulated_window_up_to_400_°C": {"rev-vdW-DF2": "none", "r²SCAN+rVV10": "none", "optB88-vdW": "none", "RPBE": "none", "agreement": "No functional has one.", "rev-vdW-DF2, if every adsorbate crowds every other": "none", "rev-vdW-DF2, if a metal atom can join or leave the film with one halogen, as at a kink": "none", "self-limited growth, without the window's other conditions": {"rev-vdW-DF2": "350 to 400 °C", "r²SCAN+rVV10": "300 to 400 °C", "optB88-vdW": "375 to 400 °C", "RPBE": "none"}}}